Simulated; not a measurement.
{"formula": "Lu2Ti2O7", "space_group": "Fd-3m", "property": "large polarons", "method": {"name": "r²SCAN, by Fröhlich's model and Feynman's solution of it, from the band masses, the Born charges and the vibrations at Γ", "program": "dft", "known_error": "In our tests on six simple semiconductors and halides, the electrons' coupling lay within 20% of the value that follows from measurements in five (listed by Devreese, arXiv:cond-mat/0004497) and was half of it in CuCl (whose measured phonon we took from memory), and holes, edges of d or f bands and compounds of Pb, Bi or Po weren't tested."}, "notes": ["r²SCAN puts lutetium's filled 4f level too high, which may make the holes too heavy. In our tests on 66 wide-gap oxides of Lu, their conductivity mass in r²SCAN was typically 1.5 times that on HSE06's bands, and in 20 it was over twice that.", "Masses are in electron masses, at the polar phonons' energy from each band edge, and α is the Fröhlich coupling. The model leaves out short-range forces, which can trap a carrier whatever its α.", "The remaining notes are on the crystal's structure and ground state.", "A real form can lie above another if it is made at high pressure or temperature. DFT can also misrank two forms, as r²SCAN puts rutile above anatase, and hcp Co above bcc.", "In a wide-gap oxide of Ti, V, Nb, Ta, Mo or W, the gap in r²SCAN is typically 0 to 15% below the measured edge of absorption, by our tests."], "caution": "Some of these results are doubtful; see the notes after them.", "structure": {"origin_choice": 2, "cell": {"a": 9.999}, "sites": [["Lu", "16c", 0, 0, 0], ["Ti", "16d", 0.5, 0.5, 0.5], ["O", "8a", 0.125, 0.125, 0.125], ["O", "48f", 0.4179, 0.125, 0.125]], "relaxed_in": "r²SCAN", "starting_structure": "a calculated one from the Materials Project"}, "values": {"electron_frohlich_coupling": null, "electron_polaron_binding_meV": null, "electron_polaron_mass_m_e": null, "hole_frohlich_coupling": null, "hole_polaron_binding_meV": null, "hole_polaron_mass_m_e": null, "mean_longitudinal_polar_phonon_meV": null}, "ground_state": {"method": "r²SCAN", "program": "dft", "energy_above_hull_meV_per_atom": 19, "magnetic_order": "none"}, "notes_on_the_results": {"notes": ["A vibration at Γ is too near zero to tell whether the crystal would distort. It lies at 18i cm⁻¹, and its kinetic energy is 94% Lu.", "ε∞ is 5.48. What follows is for the undistorted crystal, and leaves out any vibration that stays imaginary with the long wave's own field. By the others, 1/ε∞ − 1/ε₀, as a mean over directions, is 0.179. The longitudinal polar modes that screen most lie between 39 and 90 meV. Of all this, only ε∞ counts as a value.", "Electrons, at Γ: the conductivity mass is 1.2, and α uses ⟨√m⟩² = 1.2. Summed over the polar modes, α is 2.66, and with a mean phonon of 79 meV the length √(ħ/2mω) is 6.3 Å. The polaron is bound by 217 meV, and its mass is 2.1. None of these numbers for the electrons counts as a value, since the crystal may distort.", "Holes, at X: the conductivity mass is 1.3, and α uses ⟨√m⟩² = 1.3, over 2 bands. Summed over the polar modes, α is 2.77, and with a mean phonon of 79 meV the length √(ħ/2mω) is 6.0 Å. The polaron is bound by 227 meV, and its mass is 2.4. The bands' mixing, which is left out, would make the polaron heavier. By direction and band, the masses run from about 0.76 to 2.3 or more, so one mass stands for them only roughly. Another valley, 0.06 eV further from the gap, is left out. None of these numbers for the holes counts as a value, since the crystal may distort.", "The remaining notes are on the crystal's structure and ground state.", "The crystal lies 19 meV per atom above another structure of this formula, one built by analogy with a form of Tb₂Ti₂O₇, in space group P2_1."]}, "run_times": {"this_property": ["r²SCAN DFPT Γ-point phonons, permittivity and Born charges with their ground state (22 atoms, 4×4×4 k-mesh, 6×6×6 k-mesh for the field's response in a reduced basis): 12 min on 16 vCPUs (AMD EPYC).", "r²SCAN single point with band energies, 2 runs (22 atoms, 4×4×4 k-mesh): 7 s (bands at 49 k-points) and 8 s (bands at 56 k-points) on 16 vCPUs (AMD EPYC).", "r²SCAN single point with band energies, 2 runs (22 atoms, 4×4×4 k-mesh, bands at 2 k-points): 11 to 12 s each on 4 vCPUs (Intel Xeon).", "Together these used 3.3 vCPU-hours."]}}